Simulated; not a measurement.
{"formula": "BaGe4O9", "space_group": "P321", "property": "point defect", "of": {"defect": "interstitial Ba"}, "method": {"name": "HSE06 supercell at one k-point, with the atoms relaxed from where r²SCAN left them after a search in PBEsol, and corrected for its size", "program": "VASP 6.6.1, with our DFT code for the band gap and the permittivities, and pydefect 0.10.1 for the correction", "known_error": "This sort of defect wasn't checked systematically, but donors' levels deeper than 0.1 eV were 0.3 eV from measured ones on average, and anion vacancies' 0.5 eV; those tests had no relaxation in the hybrid."}, "notes": ["Charges from +2 to 0 were calculated, in a supercell of 84 atoms whose images lie 9.5 Å apart. There, at one mean-value k-point, away from Γ, VASP relaxed 35 defect structures with PBEsol, and then, with r²SCAN, the best at each charge that the defect held. A relaxation stops, often at its first step in the second functional, once it is predicted to gain under 4 meV more in the first or 8 meV in the second, and that gain is counted. One that runs out of steps may have up to 50 meV left. The size correction (after Kumagai and Oba) uses a static permittivity of 9.8 to 12.0 by axis.", "Only its likeliest places were calculated, so a lower one may have been missed. Only the nearest neighbours are listed, so longer bonds may be left out.", "The remaining notes are on the crystal's structure and ground state.", "The gap in r²SCAN is typically 20 to 30% too narrow, by our tests."], "caution": "Some of these results are doubtful; see the notes after them.", "values": {"host_band_gap_eV": 5.26, "stable_charges": null, "transition_levels": [{"charges": "+2/0", "above_valence_band_eV": null, "below_conduction_band_eV": null}]}, "structure": {"cell": {"a": 11.649, "c": 4.755}, "sites": [["Ba", "3e", 0.332, 0, 0], ["Ge", "1a", 0, 0, 0], ["Ge", "2d", "1/3", "2/3", 0.1011], ["Ge", "3f", 0.821, 0, 0.5], ["Ge", "6g", 0.1498, 0.6625, 0.5916], ["O", "3f", 0.5179, 0, 0.5], ["O", "6g", 0.0636, 0.1518, 0.2352], ["O", "6g", 0.1115, 0.7868, 0.6916], ["O", "6g", 0.182, 0.5885, 0.8752], ["O", "6g", 0.2502, 0.5137, 0.3256]], "relaxed_in": "r²SCAN", "starting_structure": "a calculated one from the Materials Project"}, "ground_state": {"method": "r²SCAN", "program": "our DFT code", "energy_above_hull_meV_per_atom": 0, "magnetic_order": "none"}, "notes_on_the_results": {"notes": ["The perfect crystal gains by a distortion that a defect or a carrier set off in another calculation, so it is probably unstable at 0 K, and these numbers are for the undistorted form.", "VASP then relaxed the perfect cell and four of the defect's structures in HSE06, on the same lattice. The perfect cell's atoms moved by up to 0.01 Å, which gained 0.05 eV, and the defect's structures were given the same moves beforehand. The valence-band top is the perfect cell's highest level, moved by r²SCAN's step from its k-point to the true top. The gap of 5.26 eV is HSE06's by our DFT code on r²SCAN's structure, plus the 0.06 eV by which relaxing widened it at the cell's k-point.", "With r²SCAN, VASP also ran the states that are stable or nearly so in a larger supercell, of 168 atoms whose images lie 12.6 Å apart, but at a charge of 0, a carrier that was held in the first cell didn't stay localised there. So they all keep the first cell's energies, of which that state's is less sure than usual.", "As the Fermi level rises through the gap, the defect's charge seems to go from +2 to 0. (+2/0) isn't settled: at a charge of +1, the study in r²SCAN, with self-interaction taken out, traps its electron, and the hybrid binds it less than that study does, and by under 0.6 eV if at all, starting from a structure from that study. Whatever that state's energy, the charges +2 and 0 cross 4.21 eV above the valence-band top and 1.04 eV below the conduction-band bottom. The charge of 0 may not be stable at all, since the state at a charge of +1 may lie lower. No negative state was found to be stable in the gap.", "Counting from the valence-band top, the study from r²SCAN's energies, in HSE06's gap of 5.20 eV on r²SCAN's structure, has (+2/0) at 4.06 eV.", "At a charge of +2, it has 8 O at 2.47 to 2.88 Å. At a charge of 0, it has 9 O at 2.53 to 3.05 Å and 1 Ge at 3.06 Å, and one O atom has moved 1.2 Å towards it.", "The defect's own relaxation in HSE06 gained 0.12 eV at +2 and 0.09 eV at 0.", "At a charge of +2 and 0 at least one starting structure didn't settle, or rearranged the whole cell, and is left out. No run was made at a negative charge, since the search stops where PBEsol shows no level of the defect's own for more electrons, so such a state isn't ruled out.", "These further numbers aren't settled. A state at a charge of +1 isn't counted, since a carrier is bound less than in r²SCAN with its self-interaction taken out. If it is counted, then by HSE06's own states, at +2, +1 and 0, the metastable (+2/+1) lies 0.48 eV below the conduction-band bottom.", "HSE06 often makes so wide a gap too narrow, by a few tenths of an eV or, in the widest, by over 2 eV, so levels may lie further from one edge or both than is given, and one just inside the true gap may be missed."]}, "run_times": {"this_property": ["Our DFT code, r²SCAN single point (42 atoms, 20 k-points): 28 s on 4 vCPUs (Intel Xeon 6975P-C).", "Our DFT code, HSE06 single point with band energies (42 atoms, 16 k-points, bands at 3 k-points): 3.6 min on 16 vCPUs (AMD EPYC).", "Our DFT code, r²SCAN single point with band energies (42 atoms, 45 k-points, bands at 4 k-points): 58 s on 4 vCPUs (Intel Xeon 6975P-C).", "Our DFT code, r²SCAN DFPT Γ-point phonons, permittivity and Born charges with their ground state (42 atoms, 20 k-points, further k-points of its own for the field's response): 2.7 min on 16 vCPUs (AMD EPYC).", "pydefect, finite-size charge corrections, 36 runs: 2 to 5 s each on 4 vCPUs, summing to 85 s.", "Its runs, timed or not, include those on the perfect crystal, and the semilocal search for the defect's structures."]}}